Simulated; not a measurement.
{"formula": "VGe", "space_group": "Cmcm", "property": "electric field gradients and quadrupole couplings", "method": {"name": "r²SCAN", "program": "dft", "known_error": "In our tests on 74 crystals, none a known magnet or with a U, 83 quadrupole couplings lay typically 10% from the measured ones, but small ones can be far off, and in four salts with nearly degenerate d orbitals Fe's Mössbauer splittings were mostly 1.6 to 3 times too large."}, "notes": ["The gradients are for atoms at rest. Vzz is the tensor's principal value of largest size. A coupling is the size of eQVzz/h, for the isotope's tabulated quadrupole moment Q (Stone, IAEA, INDC(NDS)-0833, 2021). A site's number counts its element's sites in the structure's order.", "The gradients are those of the magnetic state, whose order, uneven filling of the orbitals or slight distortion can give a site a gradient or an asymmetry that the structure's symmetry forbids. Where it makes a site's atoms differ, the largest is given. An NQR line leaves out the hyperfine field of that order, which would split it.", "The remaining notes are on the crystal's structure and ground state.", "r²SCAN can give a metal moments that are too large, or that the real one lacks, and can choose the wrong order."], "caution": "Some of these results are doubtful; see the notes after them.", "values": {"sites": {"V1": {"Vzz_1e21_V_per_m2": 2.39, "asymmetry": 0.23, "Vzz_axis": "along b (towards a neighbouring Ge)", "isotope": "51V", "quadrupole_coupling_size_MHz": 3.01, "highest_NQR_line_MHz": 0.641}, "V2": {"Vzz_1e21_V_per_m2": -2.09, "asymmetry": 0.11, "Vzz_axis": "at 64° to its shortest bond (to Ge)", "isotope": "51V", "quadrupole_coupling_size_MHz": 2.63, "highest_NQR_line_MHz": 0.563}, "Ge1": {"Vzz_1e21_V_per_m2": -6.04, "asymmetry": 0.91, "isotope": "73Ge", "quadrupole_coupling_size_MHz": 28.6, "highest_NQR_line_MHz": 4.44}, "Ge2": {"Vzz_1e21_V_per_m2": -9.54, "asymmetry": 0.06, "isotope": "73Ge", "quadrupole_coupling_size_MHz": 45.2, "highest_NQR_line_MHz": 7.53}}}, "structure": {"cell": {"a": 3.28, "b": 9.026, "c": 11.976}, "sites": [["V", "4c", 0, 0.1042, 0.25], ["V", "8f", 0, 0.4346, 0.114], ["Ge", "4c", 0, 0.8163, 0.25], ["Ge", "8f", 0, 0.1448, 0.0442]], "relaxed_in": "r²SCAN", "starting_structure": "a calculated one from the Alexandria database"}, "ground_state": {"method": "r²SCAN", "program": "dft", "energy_above_hull_meV_per_atom": 95, "magnetic_order": "antiferromagnetic"}, "notes_on_the_results": {"notes": ["By Löwdin's projections, V1's d orbitals hold 4.01 electrons, and dxy + dx²−y² − (dxz + dyz)/2 − dz² is +0.13, with z along the axis of Vzz; V2's d orbitals hold 4.00 electrons, and dxy + dx²−y² − (dxz + dyz)/2 − dz² is −0.06, with z along the axis of Vzz. These counts move charge from anions to cations, so they compare only between sites with like neighbours, and to about 0.03 electron. A positive imbalance makes Vzz more positive, but uneven p orbitals, which aren't counted, often outweigh it.", "At Ge1 and Ge2, a coarser mesh of k-points may change the gradient by up to a quarter, or by 0.04 × 10²¹ V/m² where it is small.", "Where the asymmetry is near 1, Vzz's sign and axis say little.", "The remaining notes are on the crystal's structure and ground state.", "Another structure of this formula, one built by analogy with a form of MnGe, in space group P2_13, lies 20 meV per atom below the crystal."]}, "run_times": {"this_property": ["r²SCAN single point with electric field gradients, 2 runs (24 atoms, spin-polarised): 59 s (240 k-points) and 1.9 min (520 k-points) on 16 vCPUs (AMD EPYC).", "r²SCAN single point (24 atoms, 240 k-points, spin-polarised): 75 s on 16 vCPUs (AMD EPYC).", "Together these used 65 vCPU-minutes."]}}